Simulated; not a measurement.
{"material": "5 layers of MoS₂, stacked as AbA BcB CbC BcB CbC", "series": ["5 layers of MoS₂: the stacking changes"], "method": "Plane-wave PAW DFT in VASP, with static nuclei and a dipole correction, for a free-standing stack. It's relaxed in r²SCAN+rVV10 at 380 eV and 12×12 k-points, and again in each of rev-vdW-DF2, optB86b-vdW and LDA, on that method's own lattice. The lattice is the lone layer's. HSE06-D3(BJ) gives single points on the r²SCAN+rVV10 structures, at 350 eV and 6×6 k-points. Levels are generalised Kohn–Sham ones, on the mesh and the lines of symmetry, or for HSE06 on its mesh and at the main method's edges and valleys. Spin–orbit coupling is left out unless it's named, and starts with spin were tried in r²SCAN+rVV10. Each layer's type of structure is assumed, and it may never have been made in that form. The stacking is chosen, and keeps its threefold symmetry. It needn't be the lowest. The FFT grids are set by hand, so that compared runs share them, and VASP warns wherever one is under its accurate size.", "definitions": "A stacking's letters are its planes' sites from the bottom, with capitals for the anions and a space between layers. Two layers are parallel if the sites run the same way from the first plane of each to its second. The binding energy is against the layers alone on the same lattice, per area of one interface, and a spacing is between the facing planes of atoms. The potential's step is the electrostatic potential in the vacuum above less that below, and so is positive where the dipole points up. An electron's vacuum level is that much higher below than above. The polarisation is the dipole per area, which is ε₀ times the step. The moved electrons are those that cross the middle of a gap as the layers are put together.", "known_errors": ["Against measurements, r²SCAN+rVV10's mean absolute error, as a share of their mean, is 16% for the steps of BN's and four dichalcogenides' parallel stacks of 2 to 6 layers (chiefly Wang et al., arXiv:2108.07659, and Cao et al., arXiv:2407.20303; 14 values, mostly too low; 18% in changes between like cases, with 13 of 16 the right way; mark met); 0.3% for hexagonal layers' lattice constants, against their bulk crystals' (11 values, mostly too high; 2.2% in changes between like cases, with 53 of 53 the right way; mark met); 1.6% for the distances between layers' middles, against their bulk crystals' (13 values, mostly too high; 3.4% in changes between like cases, with 67 of 67 the right way; mark met). The marks are our own, and were set beforehand.", "r²SCAN+rVV10's steps are 10% off measured ones in bilayers and 20% in thicker stacks, for BN and dichalcogenides. It puts MoS₂'s above those of WS₂, MoSe₂ and WSe₂, where the one study of all four puts it lowest.", "The LDA has no long-range dispersion. Its binding energies in an early sample of bilayers differ from r²SCAN+rVV10's by 34% (144 cases, mostly below, and 50% at worst).", "Band edges and gaps weren't checked against measurements. These methods' gaps, HSE06's included, are usually under a free layer's quasiparticle gap."], "layers": [{"layer": "MoS₂", "structure": "trigonal prismatic (H)", "r²SCAN+rVV10": {"own_lattice_constant_A": 3.171, "strain_percent": 0.0, "size_of_its_own_step_V": 0.0}}], "each_layer_against_the_one_below": ["parallel", "antiparallel", "antiparallel", "antiparallel"], "lattice_constant_A": {"r²SCAN+rVV10": 3.171, "rev-vdW-DF2": 3.163, "optB86b-vdW": 3.161, "LDA": 3.12}, "binding_energy_meV_per_A2": {"r²SCAN+rVV10": 22.3, "LDA": 12.8}, "spacings_from_the_bottom_A": {"r²SCAN+rVV10": [3.095, 3.107, 3.108, 3.116], "rev-vdW-DF2": [3.017, 3.041, 3.041, 3.042], "optB86b-vdW": [3.047, 3.057, 3.058, 3.058], "LDA": [2.894, 2.928, 2.929, 2.925]}, "potential's_step_mV": {"r²SCAN+rVV10": -56.1, "rev-vdW-DF2": -63.1, "optB86b-vdW": -58.2, "LDA": -83.6, "HSE06-D3(BJ)": -51.3}, "methods_agree_on_its_sign": "yes", "polarisation_pC_per_m": {"r²SCAN+rVV10": -0.497, "rev-vdW-DF2": -0.559, "optB86b-vdW": -0.515, "LDA": -0.74, "HSE06-D3(BJ)": -0.454}, "rise_of_the_mean_potential_at_the_atoms_from_each_layer_to_the_next_mV": {"r²SCAN+rVV10": [-47.6, -1.0, -0.2, -7.5], "rev-vdW-DF2": [-53.1, -1.5, -0.1, -8.7], "rev-vdW-DF2 with spin–orbit coupling": [-53.0, -1.6, -0.1, -8.7], "optB86b-vdW": [-49.2, -1.2, -0.1, -7.7], "LDA": [-68.6, -2.6, 0.0, -12.9], "HSE06": [-44.0, -0.9, -0.2, -6.5]}, "electrons_moved_up_across_each_gap_1e12_per_cm2": {"r²SCAN+rVV10": [1.7, -0.02, 0.0, 0.07]}, "gap_eV": {"r²SCAN+rVV10": 1.096, "rev-vdW-DF2": 0.942, "rev-vdW-DF2 with spin–orbit coupling": 0.933, "optB86b-vdW": 0.976, "LDA": 0.811, "HSE06": 1.507}, "valence_and_conduction_edges_against_the_vacuum_above_eV": {"r²SCAN+rVV10": [-5.534, -4.439], "rev-vdW-DF2": [-5.552, -4.61], "rev-vdW-DF2 with spin–orbit coupling": [-5.549, -4.616], "optB86b-vdW": [-5.524, -4.548], "LDA": [-5.451, -4.64], "HSE06": [-5.773, -4.266]}, "their_places": {"r²SCAN+rVV10": ["Γ, with 5%, 26%, 38%, 25% and 5% on the layers from the bottom", "K, with 100%, 0%, 0%, 0% and 0% on the layers from the bottom"], "rev-vdW-DF2 with spin–orbit coupling": ["Γ, with 6%, 27%, 37%, 25% and 5% on the layers from the bottom", "0.53 of the way from Γ to K, with 12%, 25%, 29%, 26% and 8% on the layers from the bottom"], "HSE06": ["Γ, with 6%, 27%, 38%, 25% and 5% on the layers from the bottom", "K, with 100%, 0%, 0%, 0% and 0% on the layers from the bottom"]}, "r²SCAN+rVV10_structure": {"cell_A": [[2.7463, -1.5856, 0.0], [2.7463, 1.5856, 0.0], [0.0, 0.0, 43.0]], "fractional_positions": {"S": "0.0000 0.0000 0.1744; 0.0000 0.0000 0.2469; 0.3333 0.3333 0.3189; 0.3333 0.3333 0.3914; 0.6667 0.6667 0.4636; 0.6667 0.6667 0.5361; 0.3333 0.3333 0.6084; 0.3333 0.3333 0.6809; 0.6667 0.6667 0.7534; 0.6667 0.6667 0.8259", "Mo": "0.3333 0.3333 0.2107; 0.6667 0.6667 0.3551; 0.3333 0.3333 0.4999; 0.6667 0.6667 0.6447; 0.3333 0.3333 0.7897"}}, "run_times": ["r²SCAN+rVV10 relaxation in VASP, 3 runs (3 atoms): 91 to 119 s each on 8 vCPUs (AMD EPYC).", "r²SCAN+rVV10 relaxation in VASP (15 atoms): 644 s on 16 vCPUs (AMD EPYC).", "r²SCAN+rVV10 single point and bands in VASP (15 atoms): 295 s on 32 vCPUs (AMD EPYC).", "rev-vdW-DF2 relaxation in VASP, 3 runs (3 to 15 atoms): 71 to 743 s each on 8 vCPUs (AMD EPYC).", "rev-vdW-DF2 single point and bands in VASP (15 atoms): 270 s on 16 vCPUs (Intel Xeon).", "rev-vdW-DF2 single point and bands with spin–orbit coupling in VASP (15 atoms): 1,035 s on 32 vCPUs (AMD EPYC).", "optB86b-vdW relaxation in VASP, 3 runs (3 to 15 atoms): 59 to 634 s each on 8 vCPUs (AMD EPYC, Intel Xeon).", "optB86b-vdW single point and bands in VASP (15 atoms): 326 s on 16 vCPUs (AMD EPYC).", "LDA relaxation in VASP, 3 runs (3 to 15 atoms): 29 to 1,493 s each on 8 vCPUs (AMD EPYC).", "LDA single point and bands in VASP (15 atoms): 218 s on 16 vCPUs (AMD EPYC).", "r²SCAN+rVV10 single points with spin in VASP (15 atoms): 1,158 s on 16 vCPUs (Intel Xeon).", "r²SCAN+rVV10 single points of the layers, together and alone, in VASP (15 atoms): 530 s on 16 vCPUs (Intel Xeon).", "HSE06-D3(BJ) single point in VASP (15 atoms): 1,309 s on 32 vCPUs (Intel Xeon)."]}